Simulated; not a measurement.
{"formula": "Na3Cr2P3S12", "space_group": "P2_1/c", "property": "a calculation that gave no result", "of": {"calculation": "magnetocrystalline anisotropy", "settings": {"functional": "r2SCAN", "self-consistent": false}}, "method": {"name": "magnetocrystalline anisotropy, for the crystal as relaxed in r²SCAN", "program": "dft"}, "notes": ["The remaining notes are on the crystal's structure and ground state.", "r²SCAN can choose the wrong magnetic order, or give one to a crystal that really has none."], "caution": "The crystal's structure or ground state is in some doubt; see the notes after the results.", "structure": {"cell": {"a": 9.797, "b": 11.287, "c": 19.361, "beta": 116.14}, "sites": [["Na", "4e", 0.2008, 0.0779, 0.1553], ["Na", "4e", 0.205, 0.0875, 0.4509], ["Na", "4e", 0.2955, 0.1174, 0.7969], ["Cr", "4e", 0.2866, 0.7317, 0.2111], ["Cr", "4e", 0.3, 0.7237, 0.4001], ["P", "4e", 0.0277, 0.6379, 0.2484], ["P", "4e", 0.2859, 0.7421, 0.5545], ["P", "4e", 0.4367, 0.1845, 0.6364], ["S", "4e", 0.1115, 0.564, 0.1782], ["S", "4e", 0.1224, 0.5575, 0.3544], ["S", "4e", 0.132, 0.6947, 0.7732], ["S", "4e", 0.1457, 0.6605, 0.5936], ["S", "4e", 0.16, 0.6704, 0.9538], ["S", "4e", 0.1995, 0.1436, 0.3004], ["S", "4e", 0.2122, 0.1943, 0.5907], ["S", "4e", 0.4094, 0.6449, 0.1414], ["S", "4e", 0.4156, 0.6293, 0.5255], ["S", "4e", 0.4563, 0.648, 0.3379], ["S", "4e", 0.4648, 0.6071, 0.7562], ["S", "4e", 0.4794, 0.6154, 0.9343]], "relaxed_in": "r²SCAN", "starting_structure": "a measured one from the Crystallography Open Database"}, "ground_state": {"method": "r²SCAN", "program": "dft", "energy_above_hull_meV_per_atom": 0, "magnetic_order": "antiferromagnetic"}, "notes_on_the_results": {"notes": ["The anisotropy is not settled, since the spins' response to spin–orbit coupling comes out unstable. An unstable response may be the method's fault, or the calculated collinear order may be no minimum.", "The remaining notes are on the crystal's structure and ground state.", "Without a U, the gap in r²SCAN of a compound with moments on an open d shell can be several times too narrow."]}, "run_times": {"this_calculation": ["r²SCAN single point with force-theorem magnetic anisotropy, stopped by an error, 3 runs (160 atoms, 4 k-points, spin-polarised): 92 min to 2.8 h each on 32 vCPUs (Intel Xeon), summing to 6.4 h."]}}